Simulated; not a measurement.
{"formula": "Cs2NaMoF6", "space_group": "Fm-3m", "property": "orbital make-up of the electronic states", "method": {"name": "r²SCAN+U (U = 2.7 eV on Mo), with Löwdin's projections of the states", "program": "our DFT code", "known_error": "In our tests on eleven compounds of Cr to Ni, VASP's U, which acts on other orbitals than our DFT code's, gave the d states 1 to 9 points more of the valence edge, in one made the lowest empty state another band's, and moved the d states' centre up by up to 0.4 eV and the anion's p down by up to 0.6 in the five where those were compared, while another choice of orbitals often changes a share by 10 to 60% of itself."}, "notes": ["Our DFT code projects the states on free atoms' orbitals, made orthogonal by Löwdin's method, and our own script averages over energy, so counts and shares are approximate.", "A shell's centre is the mean energy of the middle 80% of its filled states, over all its element's atoms, and its marks are the means around their 10% and 90% points. Its count includes its share of the bonds, so a formally empty shell has one too.", "What a shell has below the lowest energy that is counted, as in the 2s bands of N, O and F, is left out, so its count can be short.", "Energies are from the valence-band top, and states are counted down to −12 eV, or −17 for Cs 5p. A shell may have gaps between its marks, so its centre is a mean and needn't be a level. Weight in a distant band can pull a mark far out, and the centre too.", "The U lowers the filled states of the shell that it acts on and raises the empty ones, so these figures depend on its size.", "The shares of the highest filled and the lowest empty state are means over any states that are degenerate with them. Those within 0.3 eV can differ, since a flatter band nearby can outweigh that state.", "The rest of the states lies in shells that aren't named, such as most elements' outer s, or in no orbital, as between the atoms. Most metals' empty p shells aren't projected on, so their neighbours' counts and shares take in part of that weight.", "The empty d shell of Cs isn't projected on, so the other atoms' shares take in part of that weight.", "These states are calculated without spin–orbit coupling, which would split Cs 5p.", "The remaining notes are on the crystal's structure and ground state.", "The gap in r²SCAN+U may be too narrow, but a U on Mo or W can also open a gap in a crystal that is really a metal.", "r²SCAN+U can choose the wrong magnetic order, or give one to a crystal that really has none."], "caution": "The crystal's structure or ground state is in some doubt; see the notes after the results.", "structure": {"cell": {"a": 8.847}, "sites": [["Cs", "8c", 0.25, 0.25, 0.25], ["Na", "4a", 0, 0, 0], ["Mo", "4b", 0.5, 0.5, 0.5], ["F", "24e", 0.2652, 0, 0]], "relaxed_in": "r²SCAN+U (U = 2.7 eV on Mo)", "starting_structure": "a calculated one from the Materials Project"}, "values": {"filled_shells": {"Cs 5p": {"electrons_per_atom": 5.9, "centre_eV": -6.91, "lower_mark_eV": -7.3, "upper_mark_eV": -5.1}, "Mo 4d": {"electrons_per_atom": 3.9, "centre_eV": -2.34, "lower_mark_eV": -5.5, "upper_mark_eV": 0.0}, "F 2p": {"electrons_per_atom": 5.7, "centre_eV": -3.86, "lower_mark_eV": -5.2, "upper_mark_eV": -3.1}}, "shares_within_0.3_eV_of_the_valence_band_top_percent": {"Mo 4d": 66, "F 2p": 31, "the rest": 3}, "shares_within_0.3_eV_of_the_conduction_band_bottom_percent": {"Mo 4d": 85, "F 2p": 9, "the rest": 5}, "shares_of_the_highest_filled_state_percent": {"Mo 4d": 66, "F 2p": 33, "the rest": 2}, "shares_of_the_lowest_empty_state_percent": {"Mo 4d": 87, "F 2p": 8, "the rest": 5}, "other_spins_edge_below_the_valence_band_top_eV": 3.0, "other_spins_edge_above_the_conduction_band_bottom_eV": 0.0, "top_and_bottom_have_opposite_spins": true}, "ground_state": {"method": "r²SCAN+U", "program": "our DFT code", "energy_above_hull_meV_per_atom": 0, "magnetic_order": "ferromagnetic", "kind_of_order_is_decided_in_this_method": false}, "notes_on_the_results": {"notes": ["The highest energy at which Cs 5p holds most of the states is −6.49 eV, and the next band begins 1.00 eV above that.", "The remaining notes are on the crystal's structure and ground state.", "The magnetic order is undecided, since the lowest states are too close to rank with confidence."]}, "run_times": {"this_property": ["Our DFT code, r²SCAN+U single point with density of states (10 atoms, 5×5×5 k-mesh, 11×11×11 k-mesh for the density of states, spin-polarised): 12 s on 16 vCPUs (AMD EPYC)."]}}